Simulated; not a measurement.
{"material": "amorphous Y₀.₆B₀.₄O₁.₂₉N₀.₁₄ on 4H-SiC", "family": "amorphous insulators on GaN and silicon carbide", "design": {"channel": "4H-SiC", "host": "Y", "guest": "B", "share": 0.4, "nitrogen": 0.1}, "what": "one periodic stack of amorphous Y₀.₆B₀.₄O₁.₂₉N₀.₁₄ and 4H-SiC(0001), with two interfaces", "formula": "Y26B17C120H24N7O66Si120", "method": "Quenched from the melt with the learned potential PET-MAD, and partly relaxed in r²SCAN with the channel's inner planes held. The barriers use this stack's line-up, HSE06 edges for the channel, and dielectric-dependent PBE0 edges for the vibrating glass. The channel is two mirrored halves, whose backs are capped with hydrogen and face each other across a gap.", "check_against_measurements": {"summary": "Barriers for holes were compared with 18 photoemission values from three groups, mostly of simple oxides on GaN. A change of insulator within one group's values was 0.63 eV off, against 1.03 eV for predicting no change, but among the metal oxides alone it was hardly better than predicting no change. Barriers for electrons failed the same check (1.6 eV off, no better than no change), and oxynitrides, the interface's own dipole and the other properties are unchecked.", "properties": {"barrier for holes": {"bar": "missed, with an error in a change of 0.63 eV, where 0.5 was allowed and predicting no change gives 1.03", "least_change_taken_as_resolved": "0.65 eV"}}, "failed": {"barrier for electrons": "an error in a change of 1.63 eV, against a bar of 0.50 and 1.60 for predicting no change"}}, "known_limit": "Against 12 measured cases on GaN and SiC, ten of this method's conduction edges were within about 0.8 eV, as often high as low. MgO's was about 3 eV too low, and that of an oxide of Al and Ti 1.5 eV too high. So a change in the barrier for electrons between insulators was no better than predicting none.", "caveats": ["By our own rule, a cell is partly crystallised if its cations' strongest Bragg peak is over half a perfect crystal's. Glassy ones have 0.15 to 0.4 of it, and some lie between.", "The hybrid's gaps of these glasses can miss those of real films by about 2 eV either way. Silica's is 9.9 eV against a measured 8.9 (Afanas'ev and Stesmans, 2000), and MgO's barriers on GaN are 2.3 eV for holes and 0.1 for electrons, against a measured 1.2 and 2.8 (Supardan and colleagues, 2019)."], "quench_ps": 13.8, "partly_crystallised": false, "strongest_bragg_peak_of_the_cations": 0.203, "barriers_ev": {"electrons": 0.894, "holes": 1.968}, "r2scan_gap_at_one_k_point_ev": 2.978, "largest_force_left_ev_angstrom": 0.09, "structure_from_learned_potential": {"lattice_angstrom": [[9.228, 5.328, 0.0], [-9.228, 5.328, 0.0], [0.0, 0.0, 44.735]], "sites_fractional": [["Si", 0.9938, 0.4985, 0.6131], ["Si", 0.1614, 0.8333, 0.6112], ["Si", 0.9995, 0.9995, 0.6097], ["Si", 0.163, 0.3397, 0.6128], ["Si", 0.3335, 0.6691, 0.6131], ["Si", 0.3291, 0.1659, 0.6147], ["Si", 0.4957, 0.5001, 0.6131], ["Si", 0.6678, 0.8332, 0.6147], ["Si", 0.4952, 0.9999, 0.6145], ["Si", 0.6698, 0.3388, 0.6113], ["Si", 0.8381, 0.6746, 0.6112], ["Si", 0.8332, 0.164, 0.6141], ["C", 0.1641, 0.666, 0.5994], ["C", 0.3307, 0.0004, 0.5994], ["C", 0.1663, 0.1709, 0.5992], ["C", 0.3323, 0.5025, 0.5983], ["C", 0.5018, 0.8364, 0.5999], ["C", 0.4979, 0.3325, 0.5999], ["C", 0.6658, 0.6667, 0.5995], ["C", 0.8313, 0.9989, 0.5986], ["C", 0.6654, 0.167, 0.6001], ["C", 0.8329, 0.5048, 0.5978], ["C", 0.0002, 0.835, 0.5959], ["C", 0.9949, 0.3328, 0.5987], ["Si", 0.1662, 0.6662, 0.5566], ["Si", 0.3331, 0.0003, 0.5567], ["Si", 0.1671, 0.1679, 0.5566], ["Si", 0.3332, 0.5006, 0.5564], ["Si", 0.5007, 0.8341, 0.5571], ["Si", 0.4992, 0.3329, 0.5568], ["Si", 0.6662, 0.6668, 0.5567], ["Si", 0.8324, 0.9997, 0.5564], ["Si", 0.6664, 0.1663, 0.5569], ["Si", 0.8334, 0.501, 0.5559], ["Si", 1.0, 0.8332, 0.5549], ["Si", 0.9989, 0.333, 0.5566], ["C", 0.1667, 0.5, 0.5424], ["C", 0.3333, 0.8333, 0.5424], ["C", 0.1667, 1.0, 0.5424], ["C", 0.3333, 0.3333, 0.5424], ["C", 0.5, 0.6667, 0.5424], ["C", 0.5, 0.1667, 0.5424], ["C", 0.6667, 0.5, 0.5424], ["C", 0.8333, 0.8333, 0.5424], ["C", 0.6667, 1.0, 0.5424], ["C", 0.8333, 0.3333, 0.5424], ["C", 0.0, 0.6667, 0.5424], ["C", 0.0, 0.1667, 0.5424], ["Si", 0.1667, 0.5, 0.5], ["Si", 0.3333, 0.8333, 0.5], ["Si", 0.1667, 1.0, 0.5], ["Si", 0.3333, 0.3333, 0.5], ["Si", 0.5, 0.6667, 0.5], ["Si", 0.5, 0.1667, 0.5], ["Si", 0.6667, 0.5, 0.5], ["Si", 0.8333, 0.8333, 0.5], ["Si", 0.6667, 1.0, 0.5], ["Si", 0.8333, 0.3333, 0.5], ["Si", 0.0, 0.6667, 0.5], ["Si", 0.0, 0.1667, 0.5], ["C", 0.1667, 0.6667, 0.4859], ["C", 0.3333, 0.0, 0.4859], ["C", 0.1667, 0.1667, 0.4859], ["C", 0.3333, 0.5, 0.4859], ["C", 0.5, 0.8333, 0.4859], ["C", 0.5, 0.3333, 0.4859], ["C", 0.6667, 0.6667, 0.4859], ["C", 0.8333, 0.0, 0.4859], ["C", 0.6667, 0.1667, 0.4859], ["C", 0.8333, 0.5, 0.4859], ["C", 0.0, 0.8333, 0.4859], ["C", 0.0, 0.3333, 0.4859], ["Si", 0.1667, 0.6667, 0.4437], ["Si", 0.3333, 0.0, 0.4437], ["Si", 0.1667, 0.1667, 0.4437], ["Si", 0.3333, 0.5, 0.4437], ["Si", 0.5, 0.8333, 0.4437], ["Si", 0.5, 0.3333, 0.4437], ["Si", 0.6667, 0.6667, 0.4437], ["Si", 0.8333, 0.0, 0.4437], ["Si", 0.6667, 0.1667, 0.4437], ["Si", 0.8333, 0.5, 0.4437], ["Si", 0.0, 0.8333, 0.4437], ["Si", 0.0, 0.3333, 0.4437], ["C", 1.0, 0.5, 0.4298], ["C", 0.1667, 0.8333, 0.4298], ["C", 0.0, 0.0, 0.4298], ["C", 0.1667, 0.3333, 0.4298], ["C", 0.3333, 0.6667, 0.4298], ["C", 0.3333, 0.1667, 0.4298], ["C", 0.5, 0.5, 0.4298], ["C", 0.6667, 0.8333, 0.4298], ["C", 0.5, 1.0, 0.4298], ["C", 0.6667, 0.3333, 0.4298], ["C", 0.8333, 0.6667, 0.4298], ["C", 0.8333, 0.1667, 0.4298], ["Si", 1.0, 0.5, 0.3875], ["Si", 0.1667, 0.8333, 0.3875], ["Si", 0.0, 0.0, 0.3875], ["Si", 0.1667, 0.3333, 0.3875], ["Si", 0.3333, 0.6667, 0.3875], ["Si", 0.3333, 0.1667, 0.3875], ["Si", 0.5, 0.5, 0.3875], ["Si", 0.6667, 0.8333, 0.3875], ["Si", 0.5, 1.0, 0.3875], ["Si", 0.6667, 0.3333, 0.3875], ["Si", 0.8333, 0.6667, 0.3875], ["Si", 0.8333, 0.1667, 0.3875], ["C", 0.1667, 0.6667, 0.3734], ["C", 0.3333, 0.0, 0.3734], ["C", 0.1667, 0.1667, 0.3734], ["C", 0.3333, 0.5, 0.3734], ["C", 0.5, 0.8333, 0.3734], ["C", 0.5, 0.3333, 0.3734], ["C", 0.6667, 0.6667, 0.3734], ["C", 0.8333, 0.0, 0.3734], ["C", 0.6667, 0.1667, 0.3734], ["C", 0.8333, 0.5, 0.3734], ["C", 0.0, 0.8333, 0.3734], ["C", 0.0, 0.3333, 0.3734], ["H", 0.1667, 0.6667, 0.3494], ["H", 0.3333, 0.0, 0.3494], ["H", 0.1667, 0.1667, 0.3494], ["H", 0.3333, 0.5, 0.3494], ["H", 0.5, 0.8333, 0.3494], ["H", 0.5, 0.3333, 0.3494], ["H", 0.6667, 0.6667, 0.3494], ["H", 0.8333, 0.0, 0.3494], ["H", 0.6667, 0.1667, 0.3494], ["H", 0.8333, 0.5, 0.3494], ["H", 0.0, 0.8333, 0.3494], ["H", 0.0, 0.3333, 0.3494], ["Si", 0.005, 0.5037, 0.9991], ["Si", 0.167, 0.8324, 0.0008], ["Si", 0.9989, 0.9986, 0.0011], ["Si", 0.1711, 0.3368, 0.9994], ["Si", 0.3355, 0.6662, 0.0018], ["Si", 0.3335, 0.1641, 0.9994], ["Si", 0.4995, 0.5009, 0.0017], ["Si", 0.6577, 0.8259, 0.9976], ["Si", 0.5038, 0.0041, 0.9976], ["Si", 0.6743, 0.3371, 0.9989], ["Si", 0.8383, 0.6752, 0.0009], ["Si", 0.8376, 0.1672, 0.999], ["C", 0.1692, 0.6672, 0.0144], ["C", 0.3358, 0.0002, 0.0135], ["C", 0.1671, 0.1671, 0.0132], ["C", 0.3343, 0.4999, 0.0158], ["C", 0.501, 0.8364, 0.0134], ["C", 0.5023, 0.3333, 0.0127], ["C", 0.6679, 0.6678, 0.0138], ["C", 0.8286, 0.9951, 0.0126], ["C", 0.6702, 0.1689, 0.013], ["C", 0.8379, 0.5058, 0.0131], ["C", 0.0029, 0.8358, 0.0155], ["C", 0.0027, 0.3353, 0.0133], ["Si", 0.167, 0.6665, 0.0565], ["Si", 0.3341, 0.0001, 0.0559], ["Si", 0.1668, 0.1668, 0.056], ["Si", 0.333, 0.4997, 0.057], ["Si", 0.5008, 0.8347, 0.0559], ["Si", 0.5004, 0.333, 0.0559], ["Si", 0.667, 0.6675, 0.0563], ["Si", 0.8314, 0.9985, 0.0556], ["Si", 0.6671, 0.1668, 0.0556], ["Si", 0.8342, 0.5009, 0.056], ["Si", 0.0005, 0.8337, 0.057], ["Si", 0.0005, 0.3338, 0.0558], ["C", 0.1667, 0.5, 0.0702], ["C", 0.3333, 0.8333, 0.0702], ["C", 0.1667, 1.0, 0.0702], ["C", 0.3333, 0.3333, 0.0702], ["C", 0.5, 0.6667, 0.0702], ["C", 0.5, 0.1667, 0.0702], ["C", 0.6667, 0.5, 0.0702], ["C", 0.8333, 0.8333, 0.0702], ["C", 0.6667, 1.0, 0.0702], ["C", 0.8333, 0.3333, 0.0702], ["C", 0.0, 0.6667, 0.0702], ["C", 0.0, 0.1667, 0.0702], ["Si", 0.1667, 0.5, 0.1126], ["Si", 0.3333, 0.8333, 0.1126], ["Si", 0.1667, 1.0, 0.1126], ["Si", 0.3333, 0.3333, 0.1126], ["Si", 0.5, 0.6667, 0.1126], ["Si", 0.5, 0.1667, 0.1126], ["Si", 0.6667, 0.5, 0.1126], ["Si", 0.8333, 0.8333, 0.1126], ["Si", 0.6667, 1.0, 0.1126], ["Si", 0.8333, 0.3333, 0.1126], ["Si", 0.0, 0.6667, 0.1126], ["Si", 0.0, 0.1667, 0.1126], ["C", 0.1667, 0.6667, 0.1267], ["C", 0.3333, 0.0, 0.1267], ["C", 0.1667, 0.1667, 0.1267], ["C", 0.3333, 0.5, 0.1267], ["C", 0.5, 0.8333, 0.1267], ["C", 0.5, 0.3333, 0.1267], ["C", 0.6667, 0.6667, 0.1267], ["C", 0.8333, 0.0, 0.1267], ["C", 0.6667, 0.1667, 0.1267], ["C", 0.8333, 0.5, 0.1267], ["C", 0.0, 0.8333, 0.1267], ["C", 0.0, 0.3333, 0.1267], ["Si", 0.1667, 0.6667, 0.1689], ["Si", 0.3333, 0.0, 0.1689], ["Si", 0.1667, 0.1667, 0.1689], ["Si", 0.3333, 0.5, 0.1689], ["Si", 0.5, 0.8333, 0.1689], ["Si", 0.5, 0.3333, 0.1689], ["Si", 0.6667, 0.6667, 0.1689], ["Si", 0.8333, 0.0, 0.1689], ["Si", 0.6667, 0.1667, 0.1689], ["Si", 0.8333, 0.5, 0.1689], ["Si", 0.0, 0.8333, 0.1689], ["Si", 0.0, 0.3333, 0.1689], ["C", 1.0, 0.5, 0.1828], ["C", 0.1667, 0.8333, 0.1828], ["C", 0.0, 0.0, 0.1828], ["C", 0.1667, 0.3333, 0.1828], ["C", 0.3333, 0.6667, 0.1828], ["C", 0.3333, 0.1667, 0.1828], ["C", 0.5, 0.5, 0.1828], ["C", 0.6667, 0.8333, 0.1828], ["C", 0.5, 1.0, 0.1828], ["C", 0.6667, 0.3333, 0.1828], ["C", 0.8333, 0.6667, 0.1828], ["C", 0.8333, 0.1667, 0.1828], ["Si", 1.0, 0.5, 0.2251], ["Si", 0.1667, 0.8333, 0.2251], ["Si", 0.0, 0.0, 0.2251], ["Si", 0.1667, 0.3333, 0.2251], ["Si", 0.3333, 0.6667, 0.2251], ["Si", 0.3333, 0.1667, 0.2251], ["Si", 0.5, 0.5, 0.2251], ["Si", 0.6667, 0.8333, 0.2251], ["Si", 0.5, 1.0, 0.2251], ["Si", 0.6667, 0.3333, 0.2251], ["Si", 0.8333, 0.6667, 0.2251], ["Si", 0.8333, 0.1667, 0.2251], ["C", 0.1667, 0.6667, 0.2392], ["C", 0.3333, 0.0, 0.2392], ["C", 0.1667, 0.1667, 0.2392], ["C", 0.3333, 0.5, 0.2392], ["C", 0.5, 0.8333, 0.2392], ["C", 0.5, 0.3333, 0.2392], ["C", 0.6667, 0.6667, 0.2392], ["C", 0.8333, 0.0, 0.2392], ["C", 0.6667, 0.1667, 0.2392], ["C", 0.8333, 0.5, 0.2392], ["C", 0.0, 0.8333, 0.2392], ["C", 0.0, 0.3333, 0.2392], ["H", 0.1667, 0.6667, 0.2632], ["H", 0.3333, 0.0, 0.2632], ["H", 0.1667, 0.1667, 0.2632], ["H", 0.3333, 0.5, 0.2632], ["H", 0.5, 0.8333, 0.2632], ["H", 0.5, 0.3333, 0.2632], ["H", 0.6667, 0.6667, 0.2632], ["H", 0.8333, 0.0, 0.2632], ["H", 0.6667, 0.1667, 0.2632], ["H", 0.8333, 0.5, 0.2632], ["H", 0.0, 0.8333, 0.2632], ["H", 0.0, 0.3333, 0.2632], ["N", 0.6425, 0.6932, 0.7182], ["Y", 0.1989, 0.8941, 0.8194], ["Y", 0.1233, 0.5209, 0.7714], ["O", 0.2057, 0.4874, 0.8757], ["Y", 0.171, 0.5015, 0.93], ["O", 0.9058, 0.0686, 0.8362], ["O", 0.7952, 0.8019, 0.8741], ["B", 0.5079, 0.489, 0.8214], ["O", 0.6971, 0.3617, 0.6489], ["O", 0.5894, 0.4199, 0.8149], ["Y", 0.9789, 0.4679, 0.8581], ["O", 0.1599, 0.3577, 0.6487], ["O", 0.5046, 0.011, 0.9608], ["O", 0.8046, 0.4617, 0.6936], ["Y", 0.3557, 0.6226, 0.8358], ["O", 0.1389, 0.2842, 0.9065], ["O", 0.8621, 0.9121, 0.737], ["N", 0.3115, 0.7936, 0.7062], ["O", 0.3498, 0.6531, 0.9652], ["B", 0.2871, 0.0915, 0.87], ["B", 0.771, 0.7631, 0.7354], ["O", 0.6627, 0.9753, 0.7034], ["N", 0.8543, 0.5934, 0.8724], ["N", 0.5727, 0.3735, 0.9128], ["Y", 0.7487, 0.3904, 0.7428], ["O", 0.1605, 0.7067, 0.9083], ["B", 0.9696, 0.2979, 0.7171], ["O", 0.5392, 0.82, 0.8526], ["O", 0.7536, 0.2825, 0.8527], ["Y", 0.6628, 0.157, 0.68], ["O", 0.1547, 0.8244, 0.9646], ["Y", 0.1629, 0.5672, 0.6834], ["O", 0.2847, 0.117, 0.9004], ["O", 0.6797, 0.2126, 0.7735], ["Y", 0.2829, 0.9818, 0.6868], ["O", 0.2462, 0.102, 0.7941], ["B", 0.943, 0.8527, 0.9492], ["O", 0.3348, 0.5273, 0.7039], ["O", 0.0179, 0.8754, 0.6903], ["Y", 0.3133, 0.9635, 0.9335], ["O", 0.3195, 0.1616, 0.6514], ["O", 0.1889, 0.3491, 0.9631], ["O", 0.6148, 0.7815, 0.9607], ["Y", 0.8686, 0.9919, 0.6854], ["O", 0.2179, 0.7396, 0.8557], ["B", 0.3964, 0.8611, 0.7854], ["O", 0.0103, 0.8059, 0.7863], ["O", 0.4954, 0.3827, 0.7046], ["Y", 0.4338, 0.4899, 0.7468], ["O", 0.8483, 0.1654, 0.963], ["Y", 0.9369, 0.6129, 0.9263], ["Y", 0.1838, 0.2818, 0.8058], ["B", 0.325, 0.855, 0.7344], ["O", 0.8205, 0.2341, 0.7228], ["O", 0.1767, 0.2614, 0.8562], ["O", 0.4835, 0.0026, 0.6515], ["Y", 0.6135, 0.381, 0.8634], ["O", 0.5053, 0.1615, 0.7108], ["O", 0.1335, 0.8388, 0.648], ["B", 0.8379, 0.4476, 0.6643], ["O", 0.0993, 0.4443, 0.8173], ["O", 0.243, 0.9098, 0.7451], ["Y", 0.7691, 0.2085, 0.9254], ["O", 0.9953, 0.9717, 0.6461], ["O", 0.4893, 0.5159, 0.965], ["O", 0.733, 0.9813, 0.7983], ["O", 0.4955, 0.3091, 0.7523], ["O", 0.4075, 0.1525, 0.852], ["B", 0.8254, 0.6996, 0.8723], ["O", 0.2856, 0.7293, 0.7942], ["B", 0.4773, 0.6422, 0.953], ["O", 0.9415, 0.4121, 0.9071], ["Y", 0.9943, 0.0416, 0.881], ["O", 0.4384, 0.6067, 0.922], ["O", 0.4416, 0.9728, 0.8054], ["O", 0.4894, 0.4972, 0.6497], ["Y", 0.104, 0.011, 0.7533], ["O", 0.0254, 0.2188, 0.705], ["B", 0.629, 0.3662, 0.9382], ["O", 0.2798, 0.1618, 0.7183], ["B", 0.2607, 0.7751, 0.8852], ["O", 0.6753, 0.8264, 0.6516], ["B", 0.0044, 0.8453, 0.6595], ["N", 0.9711, 0.4935, 0.6512], ["O", 0.3352, 0.676, 0.6493], ["B", 0.8775, 0.0428, 0.8058], ["N", 0.6998, 0.3499, 0.9607], ["Y", 0.701, 0.0373, 0.7524], ["O", 0.8662, 0.7054, 0.6486], ["O", 0.1511, 0.9856, 0.8584], ["B", 0.9209, 0.6819, 0.7711], ["B", 0.1785, 0.3471, 0.8782], ["O", 0.0398, 0.4438, 0.7239], ["O", 0.5062, 0.5203, 0.8519], ["Y", 0.4883, 0.2036, 0.7948], ["Y", 0.4985, 0.7598, 0.6877], ["O", 0.0186, 0.5183, 0.9626], ["O", 0.4467, 0.8778, 0.7558], ["N", 0.4197, 0.507, 0.8], ["O", 0.8586, 0.712, 0.9634], ["Y", 0.6815, 0.0488, 0.8426], ["O", 0.3326, 0.1583, 0.9625], ["O", 0.7638, 0.0427, 0.8932], ["O", 0.983, 0.096, 0.7845], ["O", 0.9719, 0.85, 0.92], ["Y", 0.3441, 0.3187, 0.9311], ["Y", 0.6687, 0.5671, 0.6807], ["Y", 0.2827, 0.3198, 0.6815], ["O", 0.9881, 0.9785, 0.9643], ["O", 0.8113, 0.6682, 0.7513], ["O", 0.3965, 0.8775, 0.8956], ["Y", 0.5903, 0.8098, 0.8972], ["B", 0.4439, 0.2473, 0.7215], ["O", 0.2045, 0.378, 0.7615], ["O", 0.9291, 0.5571, 0.7725], ["O", 0.8272, 0.1449, 0.6506]]}, "structure_after_r2scan": {"lattice_angstrom": [[9.228, 5.328, 0.0], [-9.228, 5.328, 0.0], [0.0, 0.0, 44.735]], "sites_fractional": [["Si", 0.9943, 0.4969, 0.613], ["Si", 0.1618, 0.8325, 0.6112], ["Si", 0.9999, 0.9987, 0.61], ["Si", 0.1638, 0.3384, 0.6129], ["Si", 0.3331, 0.6674, 0.6131], ["Si", 0.3296, 0.165, 0.6146], ["Si", 0.4963, 0.4995, 0.6133], ["Si", 0.6674, 0.8322, 0.6144], ["Si", 0.4946, 0.9984, 0.6143], ["Si", 0.6699, 0.3377, 0.6113], ["Si", 0.8379, 0.6734, 0.6113], ["Si", 0.8338, 0.1628, 0.6139], ["C", 0.1642, 0.6654, 0.5994], ["C", 0.3306, 0.9995, 0.5993], ["C", 0.1664, 0.1698, 0.5993], ["C", 0.3328, 0.5015, 0.5984], ["C", 0.5011, 0.8351, 0.5999], ["C", 0.4984, 0.332, 0.6], ["C", 0.6659, 0.6659, 0.5995], ["C", 0.8319, 0.9979, 0.5986], ["C", 0.6656, 0.1661, 0.6002], ["C", 0.8331, 0.504, 0.5978], ["C", 0.0002, 0.8343, 0.596], ["C", 0.9958, 0.3317, 0.5987], ["Si", 0.1661, 0.6661, 0.5567], ["Si", 0.333, 0.0, 0.5567], ["Si", 0.167, 0.1677, 0.5567], ["Si", 0.3333, 0.5003, 0.5565], ["Si", 0.5005, 0.8338, 0.5571], ["Si", 0.4993, 0.3328, 0.5569], ["Si", 0.6663, 0.6664, 0.5567], ["Si", 0.8326, 0.9996, 0.5564], ["Si", 0.6665, 0.1661, 0.557], ["Si", 0.8334, 0.5009, 0.556], ["Si", 0.9999, 0.8331, 0.5551], ["Si", 0.999, 0.3327, 0.5566], ["C", 0.1667, 0.5, 0.5424], ["C", 0.3333, 0.8333, 0.5424], ["C", 0.1667, 1.0, 0.5424], ["C", 0.3333, 0.3333, 0.5424], ["C", 0.5, 0.6667, 0.5424], ["C", 0.5, 0.1667, 0.5424], ["C", 0.6667, 0.5, 0.5424], ["C", 0.8333, 0.8333, 0.5424], ["C", 0.6667, 1.0, 0.5424], ["C", 0.8333, 0.3333, 0.5424], ["C", 0.0, 0.6667, 0.5424], ["C", 0.0, 0.1667, 0.5424], ["Si", 0.1667, 0.5, 0.5], ["Si", 0.3333, 0.8333, 0.5], ["Si", 0.1667, 1.0, 0.5], ["Si", 0.3333, 0.3333, 0.5], ["Si", 0.5, 0.6667, 0.5], ["Si", 0.5, 0.1667, 0.5], ["Si", 0.6667, 0.5, 0.5], ["Si", 0.8333, 0.8333, 0.5], ["Si", 0.6667, 1.0, 0.5], ["Si", 0.8333, 0.3333, 0.5], ["Si", 0.0, 0.6667, 0.5], ["Si", 0.0, 0.1667, 0.5], ["C", 0.1667, 0.6667, 0.4859], ["C", 0.3333, 0.0, 0.4859], ["C", 0.1667, 0.1667, 0.4859], ["C", 0.3333, 0.5, 0.4859], ["C", 0.5, 0.8333, 0.4859], ["C", 0.5, 0.3333, 0.4859], ["C", 0.6667, 0.6667, 0.4859], ["C", 0.8333, 0.0, 0.4859], ["C", 0.6667, 0.1667, 0.4859], ["C", 0.8333, 0.5, 0.4859], ["C", 0.0, 0.8333, 0.4859], ["C", 0.0, 0.3333, 0.4859], ["Si", 0.1667, 0.6667, 0.4437], ["Si", 0.3333, 0.0, 0.4437], ["Si", 0.1667, 0.1667, 0.4437], ["Si", 0.3333, 0.5, 0.4437], ["Si", 0.5, 0.8333, 0.4437], ["Si", 0.5, 0.3333, 0.4437], ["Si", 0.6667, 0.6667, 0.4437], ["Si", 0.8333, 0.0, 0.4437], ["Si", 0.6667, 0.1667, 0.4437], ["Si", 0.8333, 0.5, 0.4437], ["Si", 0.0, 0.8333, 0.4437], ["Si", 0.0, 0.3333, 0.4437], ["C", 1.0, 0.5, 0.4298], ["C", 0.1667, 0.8333, 0.4298], ["C", 0.0, 0.0, 0.4298], ["C", 0.1667, 0.3333, 0.4298], ["C", 0.3333, 0.6667, 0.4298], ["C", 0.3333, 0.1667, 0.4298], ["C", 0.5, 0.5, 0.4298], ["C", 0.6667, 0.8333, 0.4298], ["C", 0.5, 1.0, 0.4298], ["C", 0.6667, 0.3333, 0.4298], ["C", 0.8333, 0.6667, 0.4298], ["C", 0.8333, 0.1667, 0.4298], ["Si", 1.0, 0.5, 0.3875], ["Si", 0.1667, 0.8333, 0.3875], ["Si", 0.0, 0.0, 0.3875], ["Si", 0.1667, 0.3333, 0.3875], ["Si", 0.3333, 0.6667, 0.3875], ["Si", 0.3333, 0.1667, 0.3875], ["Si", 0.5, 0.5, 0.3875], ["Si", 0.6667, 0.8333, 0.3875], ["Si", 0.5, 1.0, 0.3875], ["Si", 0.6667, 0.3333, 0.3875], ["Si", 0.8333, 0.6667, 0.3875], ["Si", 0.8333, 0.1667, 0.3875], ["C", 0.1667, 0.6667, 0.3734], ["C", 0.3333, 0.0, 0.3734], ["C", 0.1667, 0.1667, 0.3734], ["C", 0.3333, 0.5, 0.3734], ["C", 0.5, 0.8333, 0.3734], ["C", 0.5, 0.3333, 0.3734], ["C", 0.6667, 0.6667, 0.3734], ["C", 0.8333, 0.0, 0.3734], ["C", 0.6667, 0.1667, 0.3734], ["C", 0.8333, 0.5, 0.3734], ["C", 0.0, 0.8333, 0.3734], ["C", 0.0, 0.3333, 0.3734], ["H", 0.1667, 0.6667, 0.3494], ["H", 0.3333, 0.0, 0.3494], ["H", 0.1667, 0.1667, 0.3494], ["H", 0.3333, 0.5, 0.3494], ["H", 0.5, 0.8333, 0.3494], ["H", 0.5, 0.3333, 0.3494], ["H", 0.6667, 0.6667, 0.3494], ["H", 0.8333, 0.0, 0.3494], ["H", 0.6667, 0.1667, 0.3494], ["H", 0.8333, 0.5, 0.3494], ["H", 0.0, 0.8333, 0.3494], ["H", 0.0, 0.3333, 0.3494], ["Si", 0.0035, 0.5015, 0.9996], ["Si", 0.168, 0.8321, 0.0001], ["Si", 0.9973, 0.9956, 0.0006], ["Si", 0.169, 0.3333, 0.9999], ["Si", 0.3331, 0.663, 0.0015], ["Si", 0.3314, 0.1626, 0.0001], ["Si", 0.4977, 0.4971, 0.002], ["Si", 0.6548, 0.8215, 0.9969], ["Si", 0.5043, 0.0039, 0.9977], ["Si", 0.6736, 0.3388, 0.9991], ["Si", 0.8374, 0.6723, 0.0015], ["Si", 0.8362, 0.1659, 0.9988], ["C", 0.1684, 0.6661, 0.0141], ["C", 0.336, 0.9992, 0.0135], ["C", 0.1647, 0.1641, 0.0135], ["C", 0.3332, 0.498, 0.0158], ["C", 0.4995, 0.8343, 0.0129], ["C", 0.5009, 0.3312, 0.0132], ["C", 0.6664, 0.6651, 0.0137], ["C", 0.8272, 0.993, 0.012], ["C", 0.67, 0.1691, 0.0128], ["C", 0.8374, 0.5043, 0.0137], ["C", 0.0031, 0.8344, 0.0153], ["C", 0.0015, 0.3332, 0.0134], ["Si", 0.1671, 0.6665, 0.0563], ["Si", 0.3341, 0.9997, 0.0559], ["Si", 0.166, 0.166, 0.056], ["Si", 0.3327, 0.4993, 0.057], ["Si", 0.5005, 0.8342, 0.0557], ["Si", 0.5002, 0.3326, 0.056], ["Si", 0.6667, 0.6671, 0.0562], ["Si", 0.831, 0.9978, 0.0554], ["Si", 0.667, 0.167, 0.0555], ["Si", 0.8342, 0.5007, 0.0562], ["Si", 0.0009, 0.8336, 0.0568], ["Si", 0.0003, 0.3334, 0.0558], ["C", 0.1667, 0.5, 0.0702], ["C", 0.3333, 0.8333, 0.0702], ["C", 0.1667, 1.0, 0.0702], ["C", 0.3333, 0.3333, 0.0702], ["C", 0.5, 0.6667, 0.0702], ["C", 0.5, 0.1667, 0.0702], ["C", 0.6667, 0.5, 0.0702], ["C", 0.8333, 0.8333, 0.0702], ["C", 0.6667, 1.0, 0.0702], ["C", 0.8333, 0.3333, 0.0702], ["C", 0.0, 0.6667, 0.0702], ["C", 0.0, 0.1667, 0.0702], ["Si", 0.1667, 0.5, 0.1126], ["Si", 0.3333, 0.8333, 0.1126], ["Si", 0.1667, 1.0, 0.1126], ["Si", 0.3333, 0.3333, 0.1126], ["Si", 0.5, 0.6667, 0.1126], ["Si", 0.5, 0.1667, 0.1126], ["Si", 0.6667, 0.5, 0.1126], ["Si", 0.8333, 0.8333, 0.1126], ["Si", 0.6667, 1.0, 0.1126], ["Si", 0.8333, 0.3333, 0.1126], ["Si", 0.0, 0.6667, 0.1126], ["Si", 0.0, 0.1667, 0.1126], ["C", 0.1667, 0.6667, 0.1267], ["C", 0.3333, 0.0, 0.1267], ["C", 0.1667, 0.1667, 0.1267], ["C", 0.3333, 0.5, 0.1267], ["C", 0.5, 0.8333, 0.1267], ["C", 0.5, 0.3333, 0.1267], ["C", 0.6667, 0.6667, 0.1267], ["C", 0.8333, 0.0, 0.1267], ["C", 0.6667, 0.1667, 0.1267], ["C", 0.8333, 0.5, 0.1267], ["C", 0.0, 0.8333, 0.1267], ["C", 0.0, 0.3333, 0.1267], ["Si", 0.1667, 0.6667, 0.1689], ["Si", 0.3333, 0.0, 0.1689], ["Si", 0.1667, 0.1667, 0.1689], ["Si", 0.3333, 0.5, 0.1689], ["Si", 0.5, 0.8333, 0.1689], ["Si", 0.5, 0.3333, 0.1689], ["Si", 0.6667, 0.6667, 0.1689], ["Si", 0.8333, 0.0, 0.1689], ["Si", 0.6667, 0.1667, 0.1689], ["Si", 0.8333, 0.5, 0.1689], ["Si", 0.0, 0.8333, 0.1689], ["Si", 0.0, 0.3333, 0.1689], ["C", 1.0, 0.5, 0.1828], ["C", 0.1667, 0.8333, 0.1828], ["C", 0.0, 0.0, 0.1828], ["C", 0.1667, 0.3333, 0.1828], ["C", 0.3333, 0.6667, 0.1828], ["C", 0.3333, 0.1667, 0.1828], ["C", 0.5, 0.5, 0.1828], ["C", 0.6667, 0.8333, 0.1828], ["C", 0.5, 1.0, 0.1828], ["C", 0.6667, 0.3333, 0.1828], ["C", 0.8333, 0.6667, 0.1828], ["C", 0.8333, 0.1667, 0.1828], ["Si", 1.0, 0.5, 0.2251], ["Si", 0.1667, 0.8333, 0.2251], ["Si", 0.0, 0.0, 0.2251], ["Si", 0.1667, 0.3333, 0.2251], ["Si", 0.3333, 0.6667, 0.2251], ["Si", 0.3333, 0.1667, 0.2251], ["Si", 0.5, 0.5, 0.2251], ["Si", 0.6667, 0.8333, 0.2251], ["Si", 0.5, 1.0, 0.2251], ["Si", 0.6667, 0.3333, 0.2251], ["Si", 0.8333, 0.6667, 0.2251], ["Si", 0.8333, 0.1667, 0.2251], ["C", 0.1667, 0.6667, 0.2392], ["C", 0.3333, 0.0, 0.2392], ["C", 0.1667, 0.1667, 0.2392], ["C", 0.3333, 0.5, 0.2392], ["C", 0.5, 0.8333, 0.2392], ["C", 0.5, 0.3333, 0.2392], ["C", 0.6667, 0.6667, 0.2392], ["C", 0.8333, 0.0, 0.2392], ["C", 0.6667, 0.1667, 0.2392], ["C", 0.8333, 0.5, 0.2392], ["C", 0.0, 0.8333, 0.2392], ["C", 0.0, 0.3333, 0.2392], ["H", 0.1667, 0.6667, 0.2632], ["H", 0.3333, 0.0, 0.2632], ["H", 0.1667, 0.1667, 0.2632], ["H", 0.3333, 0.5, 0.2632], ["H", 0.5, 0.8333, 0.2632], ["H", 0.5, 0.3333, 0.2632], ["H", 0.6667, 0.6667, 0.2632], ["H", 0.8333, 0.0, 0.2632], ["H", 0.6667, 0.1667, 0.2632], ["H", 0.8333, 0.5, 0.2632], ["H", 0.0, 0.8333, 0.2632], ["H", 0.0, 0.3333, 0.2632], ["N", 0.6428, 0.6848, 0.7183], ["Y", 0.1982, 0.8838, 0.82], ["Y", 0.1192, 0.5044, 0.7721], ["O", 0.1856, 0.4659, 0.8762], ["Y", 0.1522, 0.4823, 0.9303], ["O", 0.8837, 0.03, 0.8377], ["O", 0.7653, 0.7712, 0.8768], ["B", 0.4919, 0.4611, 0.8233], ["O", 0.6975, 0.3595, 0.649], ["O", 0.5729, 0.3907, 0.817], ["Y", 0.9606, 0.4478, 0.8598], ["O", 0.1618, 0.3552, 0.6489], ["O", 0.5106, 0.016, 0.9606], ["O", 0.8065, 0.4524, 0.6938], ["Y", 0.3395, 0.5999, 0.8368], ["O", 0.1231, 0.2673, 0.9075], ["O", 0.861, 0.9057, 0.7369], ["N", 0.31, 0.7838, 0.7058], ["O", 0.3427, 0.6426, 0.9648], ["B", 0.2547, 0.0612, 0.87], ["B", 0.7727, 0.756, 0.735], ["O", 0.6588, 0.965, 0.7029], ["N", 0.8186, 0.558, 0.8758], ["N", 0.5324, 0.2717, 0.9139], ["Y", 0.7516, 0.3777, 0.7422], ["O", 0.128, 0.6682, 0.9059], ["B", 0.971, 0.287, 0.7171], ["O", 0.5212, 0.7974, 0.8539], ["O", 0.736, 0.2563, 0.8525], ["Y", 0.6625, 0.1491, 0.6796], ["O", 0.1637, 0.83, 0.9638], ["Y", 0.1614, 0.558, 0.6835], ["O", 0.2425, 0.0923, 0.8996], ["O", 0.6804, 0.1978, 0.7725], ["Y", 0.2844, 0.9761, 0.6868], ["O", 0.2468, 0.0909, 0.7935], ["B", 0.9378, 0.8429, 0.9492], ["O", 0.3332, 0.5182, 0.7049], ["O", 0.0181, 0.8703, 0.6906], ["Y", 0.3212, 0.9759, 0.9334], ["O", 0.3202, 0.1594, 0.6513], ["O", 0.1836, 0.34, 0.9635], ["O", 0.6065, 0.7702, 0.9599], ["Y", 0.8658, 0.9842, 0.6847], ["O", 0.2057, 0.7246, 0.8553], ["B", 0.3949, 0.8462, 0.7852], ["O", 0.0156, 0.7953, 0.7852], ["O", 0.4937, 0.3744, 0.7045], ["Y", 0.4308, 0.4777, 0.7476], ["O", 0.8438, 0.1647, 0.9628], ["Y", 0.9147, 0.5878, 0.9276], ["Y", 0.1784, 0.263, 0.8066], ["B", 0.3257, 0.846, 0.734], ["O", 0.8219, 0.2206, 0.7223], ["O", 0.1496, 0.2372, 0.8567], ["O", 0.4822, 1.0, 0.6513], ["Y", 0.5893, 0.3415, 0.865], ["O", 0.5075, 0.1556, 0.7107], ["O", 0.1343, 0.8368, 0.6481], ["B", 0.839, 0.4421, 0.6641], ["O", 0.0914, 0.4286, 0.8177], ["O", 0.2473, 0.9058, 0.7441], ["Y", 0.7421, 0.1805, 0.9256], ["O", 0.997, 0.9701, 0.6465], ["O", 0.4836, 0.5046, 0.9652], ["O", 0.7238, 0.9589, 0.7978], ["O", 0.5004, 0.3026, 0.7521], ["O", 0.3778, 0.1134, 0.853], ["B", 0.7922, 0.6667, 0.875], ["O", 0.2858, 0.7134, 0.7938], ["B", 0.4664, 0.6262, 0.9531], ["O", 0.9179, 0.3847, 0.9079], ["Y", 0.977, 0.0146, 0.8832], ["O", 0.4251, 0.5827, 0.9221], ["O", 0.4393, 0.9575, 0.8054], ["O", 0.4916, 0.4974, 0.65], ["Y", 0.1035, 0.0012, 0.7531], ["O", 0.0287, 0.2105, 0.7046], ["B", 0.6056, 0.3244, 0.9388], ["O", 0.2821, 0.1553, 0.7188], ["B", 0.237, 0.7506, 0.8856], ["O", 0.6751, 0.8267, 0.6512], ["B", 0.0049, 0.8416, 0.6597], ["N", 0.9721, 0.4904, 0.6511], ["O", 0.3328, 0.6705, 0.6493], ["B", 0.8661, 0.0156, 0.807], ["N", 0.7008, 0.3663, 0.9608], ["Y", 0.701, 0.0207, 0.7516], ["O", 0.8662, 0.7034, 0.6489], ["O", 0.1216, 0.9567, 0.8574], ["B", 0.9236, 0.6721, 0.7702], ["B", 0.1568, 0.3249, 0.8789], ["O", 0.0385, 0.4325, 0.7244], ["O", 0.4798, 0.4813, 0.854], ["Y", 0.4881, 0.1875, 0.7931], ["Y", 0.4966, 0.7485, 0.6871], ["O", 0.0141, 0.5132, 0.9632], ["O", 0.4458, 0.8664, 0.7557], ["N", 0.4128, 0.4891, 0.8013], ["O", 0.8567, 0.7049, 0.9641], ["Y", 0.6679, 0.022, 0.8424], ["O", 0.3269, 0.1569, 0.9634], ["O", 0.7444, 0.0201, 0.8938], ["O", 0.9772, 0.0735, 0.7869], ["O", 0.9565, 0.8333, 0.9198], ["Y", 0.3304, 0.3073, 0.9311], ["Y", 0.6686, 0.5569, 0.6811], ["Y", 0.2809, 0.3116, 0.6816], ["O", 0.9855, 0.9714, 0.9637], ["O", 0.8176, 0.6623, 0.7498], ["O", 0.3703, 0.8501, 0.8979], ["Y", 0.5719, 0.7915, 0.8988], ["B", 0.445, 0.2402, 0.7214], ["O", 0.1981, 0.3582, 0.7621], ["O", 0.9263, 0.5445, 0.7724], ["O", 0.8281, 0.1432, 0.6505]]}, "definitions": "The barrier for holes is the channel's valence edge less the insulator's, and that for electrons is the insulator's conduction edge less the channel's. By our own rule, the glass's valence edge passes over one filled level for every 20 anions, which in oxides usually puts it 0.2 to 0.7 eV under the highest, and with nitrogen can put it further. Its conduction edge passes over up to as many empty levels that are spread over fewer than ten atoms.", "run_times": ["r²SCAN and HSE06 on the channel's crystal (8 atoms): 8 s on 16 vCPUs (Intel Xeon).", "melt, quench and vibrations of the glass with PET-MAD, 6 runs (109 atoms): 1,598 to 2,166 s each on 4 vCPUs (AMD EPYC).", "r²SCAN relaxation of the glass in the DFT code, 6 runs (109 atoms): 165 to 963 s each on 16 vCPUs (AMD EPYC, Intel Xeon).", "levels of the glass in the DFT code, once with HSE06 and twice with dielectric-dependent PBE0, 6 runs (109 atoms): 217 to 630 s each on 16 vCPUs (AMD EPYC, Intel Xeon).", "melt and quench of the insulator on the channel with PET-MAD, 10 runs (284 atoms): 657 to 2,037 s each on 16 vCPUs (AMD EPYC, Intel Xeon).", "r²SCAN relaxation of the stack in the DFT code, 10 runs (380 atoms): 227 to 508 s each on 16 vCPUs (AMD EPYC, Intel Xeon)."]}